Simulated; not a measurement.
{"formula": "La2ScPd4Ga3", "space_group": "P-4m2", "property": "relaxed structure and formation energy", "method": {"name": "r²SCAN", "program": "dft", "known_error": "On alloys and other crystals with few anions or none in our tests, it missed measured formation enthalpies by 0.05 eV per atom and volumes by 1.5% on average. Its competing phases and elements may have used any of our builds. Put on one zero, their energies agreed within 0.13 meV per atom in nine of ten, but about one magnetic run in fifty ended in another state."}, "notes": ["A learned potential took the relaxation's first steps, and DFT finished it. No distortion of lower symmetry was looked for, except any that an order of spins or orbitals brings, so the crystal may be unstable against one.", "The hull is built from a list of measured and predicted phases of these elements, in the same method. Most of those were relaxed by a learned potential and then loosely by DFT, which in a few left the potential's cell as it was.", "In our tests the cohesive energies of 22 transition metals missed by 0.4 eV per atom on average, and a compound carries its elements' errors in proportion.", "The states at the Fermi level are averaged over about 0.1 eV.", "A label such as Pd1 counts that element's sites, in the structure's order.", "Our list of phases has no other structure of this formula, so none was compared."], "structure": {"cell": {"a": 4.281, "c": 11.037}, "sites": [["La", "2g", 0, 0.5, 0.2634], ["Sc", "1a", 0, 0, 0], ["Pd", "1c", 0.5, 0.5, 0.5], ["Pd", "1d", 0, 0, 0.5], ["Pd", "2g", 0, 0.5, 0.8527], ["Ga", "1b", 0.5, 0.5, 0], ["Ga", "2g", 0, 0.5, 0.622]], "relaxed_in": "r²SCAN", "before_relaxation": {"source": "a calculated one from the Alexandria database", "space_group": "P-4m2", "cell": {"a": 4.282, "c": 11.21}, "sites": [["La", "2g", 0, 0.5, 0.2629], ["Sc", "1a", 0, 0, 0], ["Pd", "1c", 0.5, 0.5, 0.5], ["Pd", "1d", 0, 0, 0.5], ["Pd", "2g", 0, 0.5, 0.8522], ["Ga", "1b", 0.5, 0.5, 0], ["Ga", "2g", 0, 0.5, 0.6235]]}}, "values": {"formation_energy_eV_per_atom": -0.866, "energy_above_hull_meV_per_atom": 31, "cohesive_energy_eV_per_atom": 4.55, "band_gap_eV": 0.0, "states_at_fermi_level_per_eV_per_atom": 0.65, "unenhanced_sommerfeld_coefficient_mJ_per_K2_per_mol_of_atoms": 1.54, "density_g_per_cm3": 7.86, "volume_Å3_per_atom": 20.23, "magnetic_order": "none", "dimensions_of_bonding": 3, "is_polar": false, "nearest_neighbours_Å": {"Pd–Ga": 2.53, "Sc–Pd": 2.69, "La–Ga": 3.28}, "neighbours": {"La": "6 Ga (4 at 3.28 and 2 at 3.61 Å), 8 Pd (4 at 3.29 and 4 at 3.38 Å) and 2 Sc at 3.61 Å", "Sc": "4 Pd at 2.69 Å, 4 Ga at 3.03 Å and 4 La at 3.61 Å [distorted cuboctahedron]", "Pd1 and Pd2": "4 Ga at 2.53 Å, 4 Pd at 3.03 Å and 4 La at 3.38 Å [distorted cuboctahedron]", "Pd3": "3 Ga (1 at 2.55 and 2 at 2.69 Å), 2 Sc at 2.69 Å and 4 La at 3.29 Å", "Ga1": "4 Pd at 2.69 Å, 4 Sc at 3.03 Å and 4 La at 3.61 Å [distorted cuboctahedron]", "Ga2": "5 Pd (4 at 2.53 and 1 at 2.55 Å) and 4 La at 3.28 Å"}, "lowest_mixture_of_other_formulas": [{"formula": "LaScPd2Ga2", "space_group": "P-3m1", "share_of_atoms": 0.6, "formation_energy_eV_per_atom": -0.897, "structure_is_from": "Alexandria"}, {"formula": "LaPd2Ga", "space_group": "Pnma", "share_of_atoms": 0.4, "formation_energy_eV_per_atom": -0.898, "structure_is_from": "the Materials Project"}], "energy_above_that_mixture_meV_per_atom": 31}, "notes_on_the_results": {"notes": ["The formation energy is relative to double hcp La, hcp Sc (ferromagnetic in r²SCAN, unlike the real metal; the moments lower that metal by about 40 meV per Sc atom), fcc Pd (ferromagnetic in r²SCAN, unlike the real metal; the moments lower that metal by about 10 meV per Pd atom) and α-Ga.", "No lower state came from starting with parallel spins."]}, "run_times": {"relaxation_and_ground_state": ["The learned potential PET-MAD, first guess at the structure, which DFT may not use (10 atoms): 10 s on 4 vCPUs (AMD EPYC).", "r²SCAN single point, 5 runs (10 atoms): from 16 s (192 k-points, light settings) to 32 s (432 k-points) on 4 vCPUs (AMD EPYC), summing to 2.2 min.", "r²SCAN relaxation (10 atoms, 196 k-points, 6 steps): 17 s on 16 vCPUs (AMD EPYC).", "r²SCAN single point with band energies (10 atoms, 256 k-points, bands at 121 k-points): 15 s on 16 vCPUs (AMD EPYC).", "Together these used 18 vCPU-minutes."]}}